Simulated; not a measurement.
{"formula": "MoB2", "space_group": "R-3m", "property": "surface energy and work function", "of": {"face": "(1 0 -1 1)", "termination": "B, with B at 0.39 Å and Mo at 0.66 Å beneath it as cut"}, "method": {"name": "r²SCAN on a slab", "program": "dft", "known_error": "In our r²SCAN tests, work functions were 0.2 eV too low on average and up to 0.7 (37 faces of 16 crystals), and five elements' mean surface energies within 21% of measurement; compounds' are untested."}, "notes": ["The surface stress is rough: in our test on one face of a metal, it went from 0.8 to 1.9 N/m with the mesh and the thickness.", "The cut breaks 28.4 Mo–B (2.33 to 2.36 Å), 18.9 Mo–Mo (3.01 Å) and 14.2 B–B (1.74 to 1.85 Å) bonds per nm², for the two new faces together.", "The slab is bare and stoichiometric. A learned potential (PET-OMat) chose its cut and starting positions, from which r²SCAN relaxed it. A reconstruction may have been missed, and no other thickness was tried."], "structure": {"cell": {"a": 3.014, "c": 20.861}, "sites": [["Mo", "6c", 0, 0, 0.0755], ["B", "6c", 0, 0, 0.1816], ["B", "6c", 0, 0, 0.3322]], "relaxed_in": "r²SCAN", "starting_structure": "a calculated one from the Materials Project", "slab": {"atoms": 30, "thickness_A": 13.0, "surface_cell": {"a": 3.01, "b": 7.17, "gamma": 102.1}}}, "values": {"surface_energy_J_per_m2": 3.05, "work_function_eV": 5.06, "tensile_surface_stress_averaged_over_directions_N_per_m": 2.3, "outer_atoms_move_out_from_slab_middle_A": {"B": -0.04}}, "ground_state": {"method": "r²SCAN", "program": "dft", "energy_above_hull_meV_per_atom": 0, "magnetic_order": "none"}, "run_times": {"this_property": ["The learned potential PET-OMat, first guess at the structure, which DFT may not use (6 atoms): 13 s on 4 vCPUs (AMD EPYC).", "The learned potential PET-OMat, screening and relaxations of candidate slabs, 3 runs (at most 112 atoms): from 30 s (1 face) to 4.5 min (12 faces) on 16 vCPUs (AMD EPYC), summing to 5.6 min.", "r²SCAN relaxation in a fixed cell, 3 runs (cell with vacuum): from 12 s (12 atoms, 144 k-points, 4 steps) to 59 s (30 atoms, 72 k-points, 5 steps) on 16 vCPUs, summing to 1.9 min.", "r²SCAN single point, 2 runs (30 atoms, cell with vacuum): 27 s (126 k-points) and 41 s (144 k-points) on 16 vCPUs (Intel Xeon).", "r²SCAN single point, 4 runs: from 12 s (12 atoms, 324 k-points, cell with vacuum) to 56 s (6 atoms, 3,528 k-points) on 4 vCPUs, summing to 2.2 min.", "Together these used 2.5 vCPU-hours.", "These runs were for 3 cuts of its faces together."]}}